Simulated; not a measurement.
{"formula": "Hg3PaSe2F6", "space_group": "C2/m", "property": "orbital make-up of the electronic states", "method": {"name": "r²SCAN+rVV10, with Löwdin's projections of the states", "program": "our DFT code", "known_error": "In our tests on 61 crystals, our DFT code and VASP agreed within 0.05 eV on a centre and 1 point on a share nine times in ten, but another choice of orbitals often changes a share by 10 to 60% of itself, and typically moves a centre by 0.1 eV, or by 0.3 for an early metal's d and 0.7 for a metal's p."}, "notes": ["Our DFT code projects the states on free atoms' orbitals, made orthogonal by Löwdin's method, and our own script averages over energy, so counts and shares are approximate.", "A shell's centre is the mean energy of the middle 80% of its filled states, over all its element's atoms, and its marks are the means around their 10% and 90% points. Its count includes its share of the bonds, so a formally empty shell has one too.", "What a shell has below the lowest energy that is counted, as in the 2s bands of N, O and F, is left out, so its count can be short.", "Energies are from the valence-band top, and states are counted down to −12 eV, or −17 for Hg 5d. A shell may have gaps between its marks, so its centre is a mean and needn't be a level. Weight in a distant band can pull a mark far out, and the centre too.", "In reality the 5f states of Pa are much changed by spin–orbit coupling and by correlation, which are left out, so their figures are only a rough guide.", "The shares of the highest filled and the lowest empty state are means over any states that are degenerate with them. Those within 0.3 eV can differ, since a flatter band nearby can outweigh that state.", "The d shell of Pa is wide enough to take in part of the neighbours' states, so its weight in the filled states can be too high.", "These states are calculated without spin–orbit coupling, which would split Hg 5d and Se 4p.", "The remaining notes are on the crystal's structure and ground state.", "Few compounds of Pa have been made, so a missing competing phase is likelier than usual.", "r²SCAN+rVV10 can choose the wrong magnetic order, or give one to a crystal that really has none."], "caution": "Some of these results are doubtful; see the notes after them.", "structure": {"cell": {"a": 14.848, "b": 7.778, "c": 4.046, "beta": 97.69}, "sites": [["Hg", "2a", 0, 0, 0], ["Hg", "4e", 0.25, 0.25, 0], ["Pa", "2d", 0, 0.5, 0.5], ["Se", "4i", 0.1879, 0, 0.281], ["F", "4i", 0.4186, 0, 0.9537], ["F", "8j", 0.0892, 0.2896, 0.5545]], "relaxed_in": "r²SCAN+rVV10", "starting_structure": "a calculated one from the Alexandria database"}, "values": {"filled_shells": {"Hg 5d": {"electrons_per_atom": 9.9, "centre_eV": -6.91, "lower_mark_eV": -7.8, "upper_mark_eV": -5.9}, "Pa 6d": {"electrons_per_atom": 1.3, "centre_eV": -7.06, "lower_mark_eV": -7.7, "upper_mark_eV": -5.8}, "Pa 5f": {"electrons_per_atom": 1.3, "centre_eV": -5.82, "lower_mark_eV": -7.0, "upper_mark_eV": -4.2}, "Se 4p": {"electrons_per_atom": 4.6, "centre_eV": -3.23, "lower_mark_eV": -7.0, "upper_mark_eV": -1.5}, "F 2p": {"electrons_per_atom": 5.4, "centre_eV": -5.85, "lower_mark_eV": -7.4, "upper_mark_eV": -4.6}}, "shares_within_0.3_eV_of_the_valence_band_top_percent": {"Se 4p": 49, "Hg 5d": 4, "Pa 5f": 2, "F 2p": 1, "Pa 6d": 1, "the rest": 44}, "shares_within_0.3_eV_of_the_conduction_band_bottom_percent": {"Pa 5f": 60, "Se 4p": 17, "F 2p": 2, "Hg 5d": 1, "the rest": 19}, "shares_of_the_highest_filled_state_percent": {"Se 4p": 57, "Hg 5d": 6, "Pa 5f": 2, "the rest": 34}, "shares_of_the_lowest_empty_state_percent": {"Pa 5f": 59, "Se 4p": 18, "F 2p": 2, "Hg 5d": 1, "the rest": 20}}, "ground_state": {"method": "r²SCAN+rVV10", "program": "our DFT code", "energy_above_hull_meV_per_atom": 35, "magnetic_order": "antiferromagnetic"}, "notes_on_the_results": {"notes": ["The rest of the states lies in shells that aren't named, such as most elements' outer s, or in no orbital, as between the atoms. At the valence-band top it is so large that the named shells are a poor description. Most metals' empty p shells aren't projected on, so their neighbours' counts and shares take in part of that weight.", "The remaining notes are on the crystal's structure and ground state.", "The ground state's band edges weren't searched for again with spin–orbit coupling, so its gap with that may be too wide.", "In r²SCAN+rVV10, a gap as narrow as this crystal's is often half the real one, or less."]}, "run_times": {"this_property": ["Our DFT code, r²SCAN+rVV10 single point with density of states (24 atoms, 100 k-points, 448-point k-mesh for the density of states, spin-polarised): 2.5 min on 16 vCPUs (Intel Xeon)."]}}